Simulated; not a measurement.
{"formula": "CsNaS", "space_group": "P4/nmm", "property": "lattice thermal conductivity", "of": {"temperature_K": 600}, "method": {"name": "the phonons' Boltzmann equation with three-phonon, four-phonon and isotope scattering, and wave-like tunnelling between branches, on forces from r²SCAN+rVV10", "program": "The DFT code, phono3py 4.13 and FourPhonon 1.3, with our own scripts for the force constants", "known_error": "In our tests near 300 K, some in PBEsol, crystals that were too anharmonic for this method or had imaginary modes came out at 0.3 to 4 times the measured value."}, "notes": ["Wavevectors q are in the reciprocal axes of the conventional cell.", "The remaining notes are on the crystal's structure and ground state.", "The gap in r²SCAN+rVV10 is typically 20 to 30% too narrow, by our tests."], "caution": "Some of these results are doubtful; see the notes after them.", "structure": {"origin_choice": 2, "cell": {"a": 4.763, "c": 7.806}, "sites": [["Cs", "2c", 0.25, 0.25, 0.3523], ["Na", "2a", 0.75, 0.25, 0], ["S", "2c", 0.25, 0.25, 0.8078]], "relaxed_in": "r²SCAN+rVV10", "starting_structure": "a measured one from the Crystallography Open Database"}, "values": {"conductivity_W_per_m_K": null}, "ground_state": {"method": "r²SCAN+rVV10", "program": "dft", "energy_above_hull_meV_per_atom": 0, "magnetic_order": "none"}, "notes_on_the_results": {"notes": ["The conductivity isn't settled, since in displacements as large as thermal motion's at 600 K the cubic forces are 33.4% of the harmonic ones, and we trust force constants of the lattice at rest only up to 30%. Its phonons' widths are on average 7.6% of their frequencies. The fitted force constants give no imaginary phonon.", "The solution itself came to 0.83 W/(m K), as a mean over directions. That and the figures below may be far off, and count as no values. In our tests, crystals that were too anharmonic mostly came out at 0.4 to 0.9 times their measured conductivities, but CuI at 4 times. The force constants were fitted to the forces in 108 randomly displaced supercells, with Born charges found by perturbation theory with r²SCAN.", "By direction, the solution came to 0.92 W/(m K) in the plane of a and b, and 0.63 along c.", "The heat capacity is 1.39 MJ/(m³ K). In displacements as large as classical thermal motion's, the cubic forces are 33% of the harmonic ones. The strongest bonds set that figure, which says little of a loosely held atom. Over all the modes, most of which carry little heat, the phonons' widths are on average 7.6% of their frequencies. Four-phonon collisions make 24% of the scattering of those that carry the heat.", "Half of the heat is carried by phonons below 35 cm⁻¹, and nine tenths below 148, in a spectrum that reaches 269. Half is carried by free paths of over 9.9 nm, in modes that hold 1.6% of the heat capacity. Half is carried by phonons that are faster than 1.7 km/s, and half by those that live longer than 5.6 ps. These medians follow whichever modes still carry the heat, so more scattering can raise them.", "By frequency, in steps of 20 cm⁻¹ from zero, the shares of the heat are 20, 39, 15, 2, 1, 5, 6, 3, 3 and 1%, with 4% above 200. By branch, counted from the lowest at each wavevector, the first 6 carry 24, 20, 26, 2, 3 and 1%, and the other 12 together 24%.", "These are the 8 modes with the largest shares of the heat on this mesh of 2,025 wavevectors, each with its number of equivalent wavevectors, its frequency, speed and lifetime, and their joint share: branch 3 at q = (1/15, 0, 0), ×4, 16 cm⁻¹, 3.4 km/s, 30 ps, 4.3%; branch 3 at q = (1/15, 0, 1/9), ×8, 22 cm⁻¹, 3.3 km/s, 13 ps, 2.9%; branch 3 at q = (0, 0, 1/9), ×2, 15 cm⁻¹, 3.1 km/s, 46 ps, 2.8%; branch 1 at q = (1/15, 0, 1/9), ×8, 11 cm⁻¹, 1.7 km/s, 46 ps, 2.6%; branch 3 at q = (1/15, 1/15, 1/9), ×8, 28 cm⁻¹, 3.2 km/s, 9.9 ps, 1.9%; branch 3 at q = (1/15, 1/15, 0), ×4, 23 cm⁻¹, 3.3 km/s, 14 ps, 1.6%; branch 3 at q = (2/15, 1/15, 1/9), ×16, 38 cm⁻¹, 2.9 km/s, 5.0 ps, 1.3%; branch 3 at q = (1/15, 0, 2/9), ×8, 33 cm⁻¹, 3.0 km/s, 9.0 ps, 1.3%. The modes nearest Γ also stand for the longer waves that the mesh misses, so their shares, and those of the lowest frequencies, depend on the mesh. The four-phonon rates are sampled at random, so the lifetime and share of a mode that is scattered mostly that way can be far off.", "It would be 30% higher without four-phonon scattering, the same with one isotope of each element, and 1% lower by relaxation times, which treat every collision as resisting the flow. Tunnelling between modes gives 15% of it, or 0.13 W/(m K), which is left out of the shares of the heat above. Our own correction for the longest sound waves, which phono3py's mesh samples poorly, gives 7% of the conductivity. In grains of 100 nm, whose walls scatter every phonon, it is 0.72 W/(m K), or 87% as much. That includes 0.13 W/(m K) of tunnelling, which was calculated again with the walls' scattering added to the modes' widths. Of the heat in those grains, tunnelling aside, half is carried below 38 cm⁻¹ and nine tenths below 161, and the lowest three branches carry 65%. With tunnelling, the conductivity within such a grain is 0.82 W/(m K) along a, 0.82 along b and 0.52 along c. Tunnelling isn't calculated again for the mean values without four-phonon scattering and with one isotope of each element, but is held at 0.13 W/(m K).", "By the fitted force constants, the lowest optical mode at Γ is 56 cm⁻¹, moving the atoms mostly perpendicular to c, with 99% of its kinetic energy on Cs; and the lowest mode of the waves that double the cell, at Z, is 31 cm⁻¹, moving the atoms mostly perpendicular to c, with 60% of its kinetic energy on Cs, 23% on S and 17% on Na. Under 40 cm⁻¹ the fit can be off by tens of cm⁻¹, and can hide a weak instability. A mode can be low because its atoms are heavy, so these shares needn't show which atom is held most loosely.", "At 600 K its phonons are strongly damped. Heat then also shifts their frequencies, which is left out, and can change the value by a third or more.", "A separate calculation of its harmonic spectrum, by frozen waves, found no imaginary mode at its own wavevectors.", "The remaining notes are on the crystal's structure and ground state.", "Learned potentials relaxed some other structures of this formula and put them higher, and DFT didn't calculate them, so one may still be lower."]}, "run_times": {"this_property": ["Drawing of randomly displaced supercells: 1 s on 4 vCPUs (Intel Xeon).", "r²SCAN+rVV10 single point, 70 runs: from 5 s (30 atoms, 8 k-points) to 19 s (30 atoms, 3×3×3 k-mesh) on 16 vCPUs (AMD EPYC), summing to 9.3 min.", "r²SCAN+rVV10 single point, 42 runs: from 11 s (18 atoms, 12 k-points) to 21 s (30 atoms, 6 k-points) on 4 vCPUs (AMD EPYC), summing to 11 min.", "r²SCAN DFPT permittivity and Born charges with their ground state (6 atoms, 75 k-points, further k-points of its own for the field's response): 17 s on 4 vCPUs (AMD EPYC).", "phono3py and FourPhonon, phonon Boltzmann transport with three-phonon scattering and randomly sampled four-phonon processes, after a fit of force constants to given forces (6 atoms, 2,025 three-phonon q-points): 5.0 min on 16 vCPUs (AMD EPYC).", "Together these used 4.6 vCPU-hours."]}}